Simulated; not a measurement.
{"material": "amorphous SiO₂/largely crystalline HfO₂ with an oxide layer of 75% W and 25% Mo", "family": "dipole layers between amorphous silica and largely crystalline hafnia", "design": {"dopant": "W", "codopant": "Mo", "share": 25}, "added_cations_1e14_per_cm2": {"Mo": 1.81, "W": 5.44}, "method": "Learned potentials made this structure. NEP89 quenched the two films, and PET-MAD relaxed them, and then, with every mass set to 25 u, melted the middle of the stack at 5000 K, held it at 3200 K for 4.5 ps, cooled it to 1400 K in 9 ps and then to 100 K, and relaxed it. r²SCAN at 500 eV (PAW, Γ point, dipole correction) then relaxed it for up to 12 steps, towards 0.12 eV/Å. Atoms tagged 0 stayed where the potentials put them, and those tagged 2 moved as one body. The undoped stacks' and crystalline oxides' values were calculated beforehand in the DFT code, with the same PAW files. A threshold shift is the vacuum step of a blank, which is the same stack with a layer of HfO₂, less this stack's.", "check_against_measurements": "This method missed its check: for six elements, differences between mean shifts were 0.32 V off, where 0.25 was allowed and predicting no change gives 0.44. That supports a large change's direction, and not its size. The other quantities are unchecked. No measured shift was compared for Mo. No measured shift was compared for W.", "limits": "There is no silicon channel, gate metal or fixed charge, and the layer was put at the interface by hand. The potentials have no explicit long-range electrostatics. PET-MAD's energies favour large dipoles more than r²SCAN's do, so it probably exaggerates differences between layers. The slab's free faces can set its gap. The melt's height is fixed by an assumed volume for each oxide, which the added thickness mostly repeats.", "note": "This is one small glass. Its step scatters from glass to glass by 0.6 to 1.2 V, depending on the layer, so only the mean of many is a prediction. A state's shares are as the DFT code divides it among the atoms, and another division would give other shares.", "zero_of_the_shifts": "The blank only adds HfO₂ to HfO₂, which should shift nothing, yet its vacuum step lies 0.26 ± 0.05 V from that of the stack with no layer, for an unknown cause. So the zero of these shifts is unsure by about that much, and those from the blank were mostly more negative than the measured ones. This layer's mean shift is negative from the blank and positive from the stack with no layer, so the calculation doesn't show which way it moves a threshold.", "threshold_shift_of_all_cells_V": {"mean": -0.197, "standard_error": 0.074, "cells": 125, "mean_from_the_stack_with_no_layer": 0.069}, "r2SCAN": {"vacuum_step_hafnia_less_silica_eV": -1.232, "slab_gap_eV": 2.266, "highest_filled_state_shares": {"O": 0.97, "Si": 0.0, "Hf": 0.0, "W": 0.03, "Mo": 0.0}, "lowest_empty_state_shares": {"O": 0.38, "Si": 0.01, "Hf": 0.02, "W": 0.04, "Mo": 0.55}, "threshold_shift_V": -0.318, "largest_force_left_eV_per_angstrom": 0.119, "dopants": {"Mo": {"effective_coordination_number": 3.99, "oxygen_bond_angstrom": 1.786, "share_of_its_oxygens_on_Si": 0.33, "share_of_its_oxygens_on_Hf": 0.33}, "W": {"effective_coordination_number": 4.37, "oxygen_bond_angstrom": 1.824, "share_of_its_oxygens_on_Si": 0.21, "share_of_its_oxygens_on_Hf": 0.55}}, "Si_O_Si_bridges": 44, "oxygens_on_one_Si": 9, "O_O_bonds": 0}, "structure_from_the_learned_potentials": {"cell_angstrom": [10.5, 10.5, 31.0], "elements": "O O Si O O O O O O O Si O O O Si Si O O Si Si O O Si Si O O Si O Si Si O Si Si Si Si Si O Si Si O Si O Si O O O O O Si O O O O O O Si O O O O O O O Si O O Si O O O O O Hf O O Hf O O O O O Hf Hf Hf O Hf O O O O Hf O O O Hf O O Hf Hf O O O O O O O Hf O O O Hf Hf Hf O O O O O O O O Hf O O O Hf Hf Hf O Hf O Hf O O Hf O O O O Hf Hf Hf O O O O O O O O W O W W W O O Mo O W O O O O O O W O Mo O O O O O O O", "tags": "01011101001011010000100101111100011100000000010100001111011111011111100021121221221111222221221111221121121221112112212122112112122221121122122111111111111111111111111111111111", "positions_angstrom": [[8.918, 8.432, 8.433], [3.771, 10.14, 12.582], [9.775, 1.052, 7.2], [7.838, 10.131, 10.179], [10.002, 8.812, 10.908], [5.579, 0.702, 11.079], [4.837, 8.443, 8.031], [7.769, 7.326, 15.865], [6.283, 1.078, 8.647], [0.777, 1.049, 6.612], [6.696, 7.674, 11.916], [5.702, 6.305, 5.603], [0.598, 0.604, 11.194], [4.845, 6.527, 9.98], [7.134, 6.383, 6.475], [0.022, 9.855, 12.022], [3.78, 4.45, 5.348], [2.109, 9.531, 5.488], [1.842, 8.138, 6.329], [5.511, 2.351, 8.002], [7.244, 8.114, 13.374], [2.535, 3.349, 7.302], [4.111, 5.93, 5.999], [7.819, 3.841, 10.41], [6.579, 3.515, 7.779], [9.334, 10.32, 13.069], [0.435, 1.608, 9.956], [3.837, 5.046, 11.815], [6.639, 7.635, 14.794], [8.658, 8.748, 9.994], [4.159, 5.885, 7.623], [8.142, 3.76, 7.501], [2.794, 3.078, 8.871], [1.472, 2.721, 13.724], [2.379, 4.454, 11.433], [10.245, 4.028, 11.824], [8.94, 2.442, 6.9], [2.239, 0.499, 6.186], [9.228, 8.556, 6.843], [8.087, 7.658, 6.073], [5.133, 6.892, 8.466], [8.111, 5.044, 6.476], [3.501, 2.99, 6.037], [4.367, 2.756, 9.07], [4.866, 2.257, 6.527], [10.462, 3.005, 10.569], [2.849, 6.98, 5.68], [6.275, 4.359, 10.481], [3.508, 9.333, 8.361], [3.264, 0.193, 7.467], [6.653, 6.576, 8.018], [2.259, 8.384, 7.898], [7.776, 7.597, 10.719], [0.932, 5.183, 11.726], [2.256, 3.09, 12.304], [4.6, 9.933, 11.215], [0.204, 7.961, 6.386], [2.423, 4.31, 9.818], [7.694, 2.226, 10.612], [6.116, 6.211, 12.207], [5.515, 8.651, 11.448], [0.781, 1.164, 14.044], [8.663, 4.085, 9.012], [6.883, 0.919, 10.15], [3.607, 9.726, 9.935], [8.721, 4.536, 11.58], [5.24, 5.434, 11.116], [1.892, 1.81, 9.304], [10.426, 3.277, 13.236], [9.102, 10.183, 6.591], [2.8, 1.732, 5.255], [9.939, 0.973, 8.82], [10.294, 8.085, 25.318], [5.065, 10.402, 22.118], [3.567, 2.63, 20.457], [6.794, 2.837, 25.321], [1.47, 5.377, 22.175], [1.547, 4.13, 25.693], [3.294, 1.362, 23.931], [6.601, 7.224, 20.688], [10.292, 9.336, 23.735], [3.294, 2.836, 25.319], [9.462, 7.757, 16.847], [10.368, 9.36, 21.59], [8.515, 10.492, 22.067], [5.054, 1.062, 19.719], [8.544, 1.691, 25.745], [3.294, 6.613, 23.933], [6.795, 6.612, 23.933], [8.542, 9.38, 25.693], [8.544, 5.5, 24.22], [8.821, 8.07, 21.17], [10.295, 6.614, 23.929], [1.543, 1.689, 25.743], [1.629, 1.535, 20.43], [7.047, 0.004, 19.969], [8.048, 0.917, 15.159], [10.347, 4.144, 21.596], [3.294, 8.086, 25.32], [5.044, 1.69, 25.744], [3.256, 7.528, 18.767], [10.378, 2.853, 19.922], [10.294, 1.363, 23.932], [4.795, 2.351, 18.304], [1.963, 5.44, 17.552], [5.045, 6.94, 25.745], [1.453, 6.716, 19.45], [6.793, 9.335, 23.736], [10.293, 4.087, 23.738], [8.069, 9.43, 17.498], [6.779, 9.236, 21.46], [8.502, 1.421, 20.408], [6.795, 8.085, 25.32], [0.422, 7.729, 18.167], [3.858, 7.148, 21.279], [5.04, 4.13, 25.694], [8.541, 4.132, 25.695], [5.054, 4.813, 22.059], [6.794, 1.363, 23.933], [1.62, 0.027, 22.089], [8.546, 6.939, 25.745], [5.044, 0.249, 24.22], [7.445, 4.878, 19.897], [8.675, 2.856, 21.824], [3.294, 4.086, 23.735], [3.117, 4.22, 21.647], [6.873, 3.965, 21.637], [1.543, 0.25, 24.218], [8.529, 5.391, 22.085], [5.044, 5.5, 24.221], [5.043, 9.38, 25.693], [8.543, 0.251, 24.22], [6.794, 4.085, 23.737], [10.471, 6.399, 15.687], [3.326, 9.259, 21.489], [1.542, 9.38, 25.691], [10.349, 0.313, 20.205], [10.13, 4.089, 17.22], [3.294, 9.334, 23.736], [10.294, 2.836, 25.321], [3.448, 3.762, 18.401], [1.543, 5.5, 24.221], [1.543, 6.94, 25.745], [1.476, 2.847, 21.915], [10.377, 1.437, 16.398], [10.168, 5.771, 20.173], [2.875, 9.705, 15.303], [5.013, 9.026, 20.204], [6.896, 4.328, 16.363], [2.611, 6.414, 14.955], [1.502, 5.451, 15.805], [8.666, 1.923, 18.414], [8.353, 6.416, 20.196], [10.313, 2.522, 17.876], [4.738, 7.079, 19.672], [1.573, 3.791, 15.003], [4.013, 4.286, 16.511], [9.61, 0.402, 14.861], [1.232, 9.363, 12.989], [5.487, 4.648, 15.449], [1.419, 8.199, 20.911], [5.516, 3.601, 14.099], [5.395, 10.433, 17.863], [1.721, 2.375, 18.361], [5.848, 7.696, 18.076], [9.945, 9.34, 15.614], [2.508, 0.015, 13.866], [5.892, 8.993, 15.444], [6.361, 9.164, 17.216], [2.927, 1.765, 14.19], [3.126, 0.173, 20.02], [4.81, 5.339, 19.222], [2.372, 4.873, 19.87], [6.442, 2.285, 20.69], [5.565, 6.435, 14.812], [8.461, 6.966, 18.535]]}, "structure_after_r2SCAN": {"cell_angstrom": [10.5, 10.5, 31.0], "elements": "O O Si O O O O O O O Si O O O Si Si O O Si Si O O Si Si O O Si O Si Si O Si Si Si Si Si O Si Si O Si O Si O O O O O Si O O O O O O Si O O O O O O O Si O O Si O O O O O Hf O O Hf O O O O O Hf Hf Hf O Hf O O O O Hf O O O Hf O O Hf Hf O O O O O O O Hf O O O Hf Hf Hf O O O O O O O O Hf O O O Hf Hf Hf O Hf O Hf O O Hf O O O O Hf Hf Hf O O O O O O O O W O W W W O O Mo O W O O O O O O W O Mo O O O O O O O", "tags": "01011101001011010000100101111100011100000000010100001111011111011111100021121221221111222221221111221121121221112112212122112112122221121122122111111111111111111111111111111111", "positions_angstrom": [[8.918, 8.432, 8.433], [3.738, 10.172, 12.559], [9.775, 1.052, 7.2], [7.847, 10.136, 10.172], [9.988, 8.801, 10.927], [5.586, 0.694, 11.08], [4.837, 8.443, 8.031], [7.872, 7.23, 15.896], [6.283, 1.078, 8.647], [0.777, 1.049, 6.612], [6.697, 7.661, 11.951], [5.702, 6.305, 5.603], [0.585, 0.592, 11.202], [4.85, 6.541, 9.985], [7.134, 6.383, 6.475], [0.003, 9.851, 12.04], [3.78, 4.45, 5.348], [2.109, 9.531, 5.488], [1.842, 8.138, 6.329], [5.511, 2.351, 8.002], [7.285, 8.043, 13.414], [2.535, 3.349, 7.302], [4.111, 5.93, 5.999], [7.821, 3.84, 10.409], [6.579, 3.515, 7.779], [9.319, 10.302, 13.096], [0.437, 1.598, 9.959], [3.839, 5.036, 11.801], [6.722, 7.537, 14.845], [8.649, 8.744, 9.998], [4.159, 5.885, 7.623], [8.142, 3.76, 7.501], [2.794, 3.078, 8.871], [1.47, 2.71, 13.738], [2.382, 4.438, 11.437], [10.246, 4.018, 11.829], [8.94, 2.442, 6.9], [2.239, 0.499, 6.186], [9.228, 8.556, 6.843], [8.087, 7.658, 6.073], [5.133, 6.892, 8.466], [8.111, 5.044, 6.476], [3.501, 2.99, 6.037], [4.367, 2.756, 9.07], [4.866, 2.257, 6.527], [10.462, 2.994, 10.575], [2.849, 6.98, 5.68], [6.28, 4.368, 10.466], [3.508, 9.333, 8.361], [3.264, 0.193, 7.467], [6.653, 6.576, 8.018], [2.259, 8.384, 7.898], [7.751, 7.605, 10.725], [0.938, 5.168, 11.733], [2.266, 3.078, 12.319], [4.606, 9.93, 11.224], [0.204, 7.961, 6.386], [2.415, 4.303, 9.82], [7.691, 2.227, 10.612], [6.107, 6.198, 12.215], [5.513, 8.654, 11.524], [0.767, 1.154, 14.039], [8.663, 4.085, 9.012], [6.885, 0.918, 10.149], [3.622, 9.71, 9.938], [8.722, 4.524, 11.585], [5.242, 5.434, 11.109], [1.896, 1.807, 9.311], [10.43, 3.273, 13.242], [9.102, 10.183, 6.591], [2.8, 1.732, 5.255], [9.939, 0.973, 8.82], [10.345, 8.006, 25.377], [5.118, 10.337, 22.174], [3.615, 2.553, 20.533], [6.845, 2.758, 25.38], [1.519, 5.308, 22.23], [1.598, 4.051, 25.752], [3.345, 1.283, 23.99], [6.648, 7.163, 20.747], [10.343, 9.257, 23.794], [3.345, 2.757, 25.378], [9.535, 7.738, 16.89], [10.416, 9.294, 21.646], [8.566, 10.424, 22.126], [5.099, 0.98, 19.779], [8.595, 1.612, 25.804], [3.345, 6.534, 23.992], [6.846, 6.533, 23.992], [8.594, 9.301, 25.752], [8.595, 5.42, 24.279], [8.877, 8.007, 21.216], [10.346, 6.535, 23.988], [1.594, 1.61, 25.802], [1.676, 1.469, 20.502], [7.096, -0.068, 20.038], [8.052, 0.849, 15.227], [10.401, 4.074, 21.65], [3.345, 8.007, 25.379], [5.095, 1.611, 25.803], [3.313, 7.468, 18.829], [10.429, 2.78, 19.994], [10.344, 1.284, 23.991], [4.805, 2.258, 18.356], [2.03, 5.377, 17.599], [5.096, 6.861, 25.804], [1.514, 6.64, 19.511], [6.844, 9.256, 23.795], [10.344, 4.008, 23.797], [8.135, 9.35, 17.553], [6.823, 9.17, 21.526], [8.547, 1.358, 20.478], [6.846, 8.006, 25.379], [0.482, 7.632, 18.214], [3.9, 7.078, 21.334], [5.091, 4.051, 25.752], [8.592, 4.053, 25.754], [5.11, 4.75, 22.116], [6.845, 1.284, 23.992], [1.668, -0.04, 22.145], [8.597, 6.86, 25.804], [5.095, 0.17, 24.279], [7.494, 4.823, 19.944], [8.714, 2.794, 21.885], [3.345, 4.007, 23.794], [3.17, 4.155, 21.696], [6.921, 3.903, 21.688], [1.594, 0.171, 24.276], [8.574, 5.329, 22.14], [5.095, 5.421, 24.279], [5.094, 9.301, 25.752], [8.594, 0.172, 24.279], [6.845, 4.006, 23.796], [10.568, 6.377, 15.735], [3.367, 9.19, 21.548], [1.593, 9.301, 25.75], [10.397, 0.24, 20.262], [10.154, 4.048, 17.322], [3.345, 9.255, 23.794], [10.345, 2.757, 25.38], [3.491, 3.694, 18.435], [1.594, 5.421, 24.279], [1.594, 6.86, 25.804], [1.525, 2.78, 21.985], [10.393, 1.419, 16.409], [10.22, 5.707, 20.232], [2.902, 9.669, 15.283], [5.052, 8.964, 20.264], [6.943, 4.143, 16.316], [2.721, 6.364, 15.005], [1.589, 5.42, 15.846], [8.726, 1.859, 18.484], [8.41, 6.356, 20.246], [10.356, 2.466, 17.924], [4.797, 7.011, 19.728], [1.572, 3.767, 15.026], [4.054, 4.203, 16.542], [9.616, 0.372, 14.89], [1.218, 9.349, 13.005], [5.523, 4.53, 15.45], [1.465, 8.143, 20.954], [5.484, 3.525, 14.064], [5.466, 10.349, 17.921], [1.746, 2.31, 18.414], [5.915, 7.605, 18.15], [10.002, 9.314, 15.64], [2.496, 0.001, 13.87], [5.954, 8.871, 15.513], [6.423, 9.077, 17.277], [2.908, 1.742, 14.225], [3.174, 0.108, 20.084], [4.83, 5.26, 19.288], [2.393, 4.779, 19.922], [6.495, 2.234, 20.724], [5.662, 6.326, 14.865], [8.524, 6.913, 18.588]]}, "run_times": ["melt and quench of 2 cells with the learned potential PET-MAD, 64 runs (176 atoms): 2,081 to 5,469 s each on 4 vCPUs (AMD EPYC, Intel Xeon).", "r²SCAN relaxation, 127 runs (176 atoms): 154 to 815 s each on 16 vCPUs (AMD EPYC, Intel Xeon).", "HSE06 single point, 4 runs (176 atoms): 682 to 804 s each on 16 vCPUs (AMD EPYC, Intel Xeon)."]}